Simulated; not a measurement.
{"formula": "LaSc2MgAu4", "space_group": "R-3m", "property": "orbital make-up of the electronic states", "method": {"name": "r²SCAN, with Löwdin's projections of the states", "program": "our DFT code", "known_error": "In our tests on 61 crystals, our DFT code and VASP agreed within 0.05 eV on a centre and 1 point on a share nine times in ten, but another choice of orbitals often changes a share by 10 to 60% of itself, and typically moves a centre by 0.1 eV, or by 0.3 for an early metal's d and 0.7 for a metal's p."}, "notes": ["Our DFT code projects the states on free atoms' orbitals, made orthogonal by Löwdin's method, and our own script averages over energy, so counts and shares are approximate.", "A shell's centre is the mean energy of the middle 80% of its filled states, over all its element's atoms, and its marks are the means around their 10% and 90% points. Its count includes its share of the bonds, so a formally empty shell has one too.", "Energies are from the Fermi level, and states are counted down to −12 eV, or −17 for La 5d and Sc 3d. A shell may have gaps between its marks, so its centre is a mean and needn't be a level. Weight in a distant band can pull a mark far out, and the centre too.", "Densities of states are of both spins, and are converged to about 5%, except beside narrow peaks and in dips. Those at the Fermi level are averaged over about 0.1 eV, so beside a steep edge they take in its tail.", "The rest of the states lies in shells that aren't named, such as most elements' outer s, or in no orbital, as between the atoms. Most metals' empty p shells aren't projected on, so their neighbours' counts and shares take in part of that weight.", "The d shells of La and Sc are wide enough to take in part of the neighbours' states, so their weight in the filled states and at the Fermi level can be too high.", "The f shell of La is empty in the free atom, so its count is mixed in from other states, and its weight in the filled states and at the Fermi level depends much on the projection.", "These states are calculated without spin–orbit coupling, which would split Au 5d."], "values": {"filled_shells": {"La 5d": {"electrons_per_atom": 2.3, "centre_eV": -2.2, "lower_mark_eV": -5.8, "upper_mark_eV": -0.3}, "La 4f": {"electrons_per_atom": 0.2, "centre_eV": -2.2, "lower_mark_eV": -5.5, "upper_mark_eV": -0.2}, "Sc 3d": {"electrons_per_atom": 1.9, "centre_eV": -2.33, "lower_mark_eV": -5.9, "upper_mark_eV": -0.2}, "Au 5d": {"electrons_per_atom": 9.6, "centre_eV": -5.12, "lower_mark_eV": -5.9, "upper_mark_eV": -4.1}}, "states_at_the_fermi_level_per_eV_per_atom": 0.53, "mean_states_per_eV_per_atom_in_ranges_from_the_fermi_level": {"−1.5 to 0 eV": 0.49, "−0.3 to 0 eV": 0.53, "0 to 0.3 eV": 0.65, "0 to 1.5 eV": 0.75}, "shares_at_the_fermi_level_percent": {"Sc 3d": 39, "La 5d": 20, "Au 5d": 6, "La 4f": 2, "the rest": 33}, "states_at_the_fermi_level_per_eV_per_atom_of_its_element": {"La 5d": 0.84, "La 4f": 0.096, "Sc 3d": 0.83, "Au 5d": 0.066}}, "structure": {"cell": {"a": 4.718, "c": 26.618}, "sites": [["La", "3a", 0, 0, 0], ["Sc", "6c", 0, 0, 0.2364], ["Mg", "3b", 0, 0, 0.5], ["Au", "6c", 0, 0, 0.1255], ["Au", "6c", 0, 0, 0.3979]], "relaxed_in": "r²SCAN", "starting_structure": "a calculated one from the Alexandria database"}, "ground_state": {"method": "r²SCAN", "program": "our DFT code", "energy_above_hull_meV_per_atom": 39, "magnetic_order": "none"}, "notes_on_the_results": {"notes": ["Within 1.5 eV of the Fermi level the density of states, per eV and atom and averaged over about 0.1 eV, is highest (1.09) at +1.05 eV. Within 1.5 eV of the Fermi level it is lowest (0.21) at the lower end of that range."]}, "run_times": {"this_property": ["Our DFT code, r²SCAN single point with density of states (8 atoms, 9×9×9 k-mesh, 16×16×16 k-mesh for the density of states): 38 s on 16 vCPUs (AMD EPYC)."]}}